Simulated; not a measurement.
{"formula": "C8H8Br2CoN2S2", "space_group": "C2/c", "property": "surface energy and band edges", "of": {"face": "(1 0 -1)", "termination": "Br, with 2 H at 0.81 Å beneath it as cut"}, "method": {"name": "r²SCAN+rVV10 on a slab, with HSE06 for the band edges that are marked so", "program": "dft", "known_error": "Magnets with a gap are untested, and on ten faces of other crystals ionisation energies were on average 0.8 eV too low in r²SCAN and 0.4 eV off in HSE06, and up to 1.7 and 1.1 too low."}, "notes": ["The slab was started in the crystal's magnetic order, and no other was tried at the face.", "Layers, chains or molecules can stay where the learned potential left them, with forces under the limit, so the outer atoms' moves are unsure.", "The moments are sizes, for each element's outermost atoms, however deep those lie. Each is within a sphere whose radius is about 0.4 of its atom's shortest bond, so a change in that bond at the face changes the value by that alone.", "The cut isn't flat, but goes round some atoms.", "The cut breaks no bond between nearest neighbours.", "The slab's atoms weren't shaken in DFT, so any distortion that orders the orbitals at the face may have been missed. In our tests with a U on six faces whose ions have a choice of orbitals, shaking lowered two surface energies, by 12 and 23%.", "The slab is bare and stoichiometric. A learned potential (PET-OMat) chose its cut and starting positions, from which r²SCAN+rVV10 relaxed it, with its middle held. A reconstruction may have been missed.", "The remaining notes are on the crystal's structure and ground state.", "Without a U, the gap in r²SCAN+rVV10 of a compound with moments on an open d shell can be several times too narrow.", "r²SCAN+rVV10 can choose the wrong magnetic order, or give one to a crystal that really has none."], "values": {"surface_energy_J_per_m2": 0.12, "ionisation_energy_eV": 6.05, "electron_affinity_eV": 4.55, "ionisation_energy_hse06_eV": 6.93, "electron_affinity_hse06_eV": 3.98, "gap_at_face_eV": 1.5, "tensile_surface_stress_averaged_over_directions_N_per_m": 0.1, "outer_atoms_move_out_from_slab_middle_A": {"Br": -0.09}, "moment_within_spheres_of_topmost_atoms_μB": {"Co": 2.37}, "their_moment_within_spheres_in_the_crystal_μB": {"Co": 2.37}}, "structure": {"cell": {"a": 10.464, "b": 15.94, "c": 7.299, "beta": 103.33}, "sites": [["N", "8f", 0.2496, 0.1562, 0.1246], ["H", "4e", 0, 0.3346, 0.25], ["H", "4e", 0, 0.645, 0.25], ["H", "8f", 0.1619, 0.1854, 0.0756], ["H", "8f", 0.1983, 0.4115, 0.4121], ["H", "8f", 0.1872, 0.3159, 0.7649], ["Co", "4e", 0, 0.8788, 0.25], ["C", "4e", 0, 0.4025, 0.25], ["C", "4e", 0, 0.577, 0.25], ["C", "8f", 0.1112, 0.4457, 0.3421], ["C", "8f", 0.1131, 0.4665, 0.8398], ["C", "8f", 0.2346, 0.4215, 0.9284], ["S", "8f", 0.1505, 0.0285, 0.9055], ["Br", "8f", 0.081, 0.2102, 0.5401]], "relaxed_in": "r²SCAN+rVV10", "starting_structure": "a measured one from the Crystallography Open Database", "slab": {"atoms": 276, "thickness_A": 19.7, "surface_cell": {"a": 11.29, "b": 15.94, "gamma": 90.0}}}, "ground_state": {"method": "r²SCAN+rVV10", "program": "dft", "energy_above_hull_meV_per_atom": 226, "magnetic_order": "antiferromagnetic"}, "run_times": {"this_property": ["The learned potential PET-OMat, first guess at the structure, which DFT may not use (46 atoms): 19 s on 4 vCPUs (AMD EPYC).", "The learned potential PET-OMat, screening and relaxations of candidate slabs, 5 runs: from 9 s (at most 96 atoms) to 27 min (at most 200 atoms, 10 faces) on 16 vCPUs (AMD EPYC), summing to 50 min.", "r²SCAN+rVV10 relaxation in a fixed cell, 6 runs (spin-polarised, cell with vacuum): from 74 s (92 atoms, 6 k-points, 7 steps) to 6.0 min (276 atoms, 4 k-points, 5 steps) on 16 vCPUs (AMD EPYC), summing to 18 min.", "r²SCAN+rVV10 single point, 12 runs (spin-polarised): from 29 s (46 atoms, 32 k-points) to 4.8 min (276 atoms, 4 k-points, cell with vacuum) on 16 vCPUs, summing to 15 min.", "r²SCAN+rVV10 single point with band energies, 4 runs (spin-polarised): from 15 s (46 atoms, 12 k-points, bands at 1 k-point) to 12 min (276 atoms, 4 k-points, bands at 12 k-points, cell with vacuum) on 16 vCPUs (AMD EPYC), summing to 16 min.", "HSE06 single point with band energies (46 atoms, 12 k-points, bands at 3 k-points, spin-polarised): 2.0 min on 16 vCPUs (AMD EPYC).", "HSE06 single point, 3 runs (spin-polarised, cell with vacuum): from 4.0 min (92 atoms, 4 k-points) to 11 min (184 atoms, 2 k-points) on 16 vCPUs (AMD EPYC), summing to 19 min.", "Together these used 32 vCPU-hours.", "These runs were for 3 cuts of its faces together."]}}